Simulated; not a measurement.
{"material": "amorphous Si₇₀Al₃₀ oxynitride with 15% N", "nominal_atomic_percent": {"Al": 11.03, "N": 9.49, "O": 53.76, "Si": 25.73}, "how_its_cells_were_made": "The learned potential PET-MAD-S 1.6 cooled 6 melts of about 99 atoms (starting temperature 4000 to 4400 K) at 88 to 98 K/ps, with its pressure corrected to DFT's, to 45% of their starting temperature, and then to 300 K in a few ps. VASP, in r²SCAN+rVV10 without spin, then relaxed each glass's atoms and volume at 0 K. Springs kept the hot anions from pairing. So fast a quench leaves more disorder than a real glass has, and the composition may really crystallise or unmix.", "cell": "Number 3 of 6. One cell's values scatter about the glass's.", "atoms_in_the_cell": {"Al": 10, "N": 10, "O": 52, "Si": 26}, "structure": {"method": "A learned potential's quench, last relaxed in r²SCAN+rVV10 by our DFT code.", "cubic_cell_side_angstrom": 10.647, "positions_angstrom": {"Al": [[0.71, 0.45, 5.92], [1.98, 2.14, 0.83], [6.0, 8.26, 8.0], [8.0, 0.81, 9.24], [6.22, 6.38, 5.34], [4.61, 2.18, 2.3], [1.67, 0.08, 3.27], [7.9, 7.69, 1.72], [5.56, 0.86, 7.32], [4.2, 4.58, 4.04]], "N": [[4.73, 4.28, 2.13], [6.51, 6.59, 2.16], [9.03, 8.2, 3.04], [8.97, 1.87, 3.15], [1.45, 8.78, 3.65], [6.13, 8.61, 4.1], [1.83, 1.29, 9.93], [5.17, 8.13, 9.62], [0.78, 9.45, 9.31], [7.9, 7.28, 5.49]], "O": [[3.64, 9.04, 5.18], [7.21, 4.51, 0.64], [0.37, 3.93, 3.01], [5.81, 9.7, 6.87], [7.58, 7.64, 8.2], [6.24, 1.75, 2.66], [3.48, 0.34, 2.77], [5.72, 4.61, 5.33], [8.18, 10.13, 4.65], [6.96, 5.03, 7.52], [4.68, 0.84, 5.75], [0.26, 8.15, 1.22], [7.35, 2.23, 5.1], [5.33, 7.45, 6.45], [4.05, 5.71, 10.56], [4.35, 4.79, 7.37], [4.96, 10.18, 0.73], [2.48, 7.65, 10.47], [7.26, 8.9, 0.78], [1.3, 9.32, 6.39], [7.5, 2.23, 10.1], [0.89, 1.56, 2.12], [8.89, 4.43, 9.39], [2.24, 3.82, 0.86], [9.37, 5.96, 7.3], [2.11, 0.94, 4.88], [4.4, 0.72, 8.68], [0.75, 0.86, 7.56], [3.43, 3.14, 9.03], [2.42, 5.88, 2.09], [6.78, 10.21, 9.35], [9.6, 1.28, 5.77], [4.15, 8.29, 2.23], [2.96, 2.74, 6.43], [0.32, 6.4, 3.43], [3.38, 6.92, 8.2], [8.88, 3.36, 7.02], [2.48, 4.76, 4.34], [5.84, 2.63, 7.3], [7.61, 0.97, 7.46], [2.22, 9.81, 1.08], [1.83, 4.82, 7.56], [0.87, 7.16, 8.05], [9.7, 0.81, 9.56], [0.07, 0.06, 4.14], [9.66, 8.67, 7.13], [3.98, 2.68, 3.97], [2.16, 6.95, 5.84], [7.27, 4.12, 3.16], [4.78, 6.38, 4.07], [3.84, 1.86, 0.66], [9.58, 3.19, 0.93]], "Si": [[1.41, 5.21, 3.23], [3.48, 1.62, 9.61], [6.39, 4.88, 1.97], [7.38, 2.52, 3.47], [0.13, 7.93, 2.88], [5.74, 4.14, 6.93], [0.57, 0.54, 9.12], [3.36, 4.92, 1.16], [8.26, 2.02, 6.43], [6.03, 9.33, 10.48], [2.13, 8.42, 5.16], [2.1, 6.4, 7.37], [5.33, 7.51, 3.01], [8.55, 4.7, 7.86], [3.5, 1.77, 5.27], [3.82, 7.12, 9.75], [1.36, 8.74, 0.14], [7.93, 8.53, 4.34], [9.24, 0.63, 4.27], [8.63, 7.39, 7.03], [8.3, 3.51, 10.6], [10.25, 2.69, 2.32], [5.18, 8.9, 5.57], [3.76, 9.78, 1.69], [3.09, 3.81, 7.63], [0.49, 8.69, 7.8]]}}, "density": {"method": "The volume that VASP's r²SCAN+rVV10 gave after the learned potential's quench.", "known_error": "It was 4% from the measured density (root mean square) in 45 oxide glasses and dense films.", "g_per_cm3": 2.71}, "thermal_conductivity": {"method": "Calculated by the harmonic theory of Allen and Feldman, in r²SCAN+rVV10 without spin, by our plane-wave PAW DFT code. That relaxed the cell's atoms again at its volume, to 0.003 eV/Å, and found its force constants by perturbation theory, at 500 eV and Γ. They were interpolated to 4×4×4 wavevectors, with the long-ranged forces of the Born charges. A mode's diffusivity sums its couplings to the others by the heat flux, and we gave that sum's delta function a Gaussian's standard deviation of 1.6 meV, which is four spacings of the lower half of the modes. The modes have Bose–Einstein statistics, and the structure is frozen at every temperature. Anharmonicity, the long free paths of sound waves, any electrons' heat and a film's interfaces are left out.", "known_error": "It usually reads low, and it failed its check on films. For about 55 bulk oxide glasses at room temperature, it gave a median 0.8 of the measured value, and 0.65 to 1.1 for eight in ten. About a quarter of those were measured as diffusivities, which we multiplied by our own heat capacities. For 19 oxide and nitride films the median was 0.8 too, but that range was 0.5 to 1.6, and it predicted the changes between one laboratory's films no better than assuming none. In–Zn and In–Ga–Zn oxides read 0.45 to 0.75, and no oxide of Hf or Zr could be checked. Other temperatures are nearly unchecked, and the cold values can be much lower still, as Si₃N₄'s was at 100 K.", "cautions": ["Some of these results are doubtful; see the notes after them."], "at_300_k_w_per_m_k": 1.12, "along_x_y_and_z_at_300_k_w_per_m_k": [1.12, 1.11, 1.14], "by_temperature_w_per_m_k": {"100 K": 0.495, "150 K": 0.73, "200 K": 0.903, "250 K": 1.03, "300 K": 1.12, "400 K": 1.25, "500 K": 1.34, "600 K": 1.39}, "notes_on_the_results": {"cautions": ["In this cell, some interpolated modes away from Γ are imaginary, and are left out.", "In this cell, halving or doubling the Gaussian changes the value at 100 K by 13%."]}}, "dielectric_response": {"method": "Perturbation theory in r²SCAN+rVV10 by our DFT code, on a shifted 2×2×2 mesh, with the ions' part from the harmonic modes at Γ. One soft mode can dominate that part in a cell.", "known_error": "These weren't themselves checked against measurements. In 356 oxide cells both constants were a median 2% above those of a method in VASP, whose static constant erred by about 25% against measured oxides. That one was 1.6 to 1.8 times too high for five of nine films with much La or Zr, and only 0.4 to 0.6 of the four highest measured constants, those of Nb₂O₅, SrTa₂O₆, LaLuO₃ and a bismuth borate.", "electronic_dielectric_constant": 2.68, "static_dielectric_constant": 7.13, "mean_born_charges_e": {"Al": 2.8, "N": -2.08, "O": -1.76, "Si": 3.24}}, "run_times": ["r²SCAN+rVV10 relaxation, perturbation theory with a field and Allen–Feldman sums in our DFT code (98 atoms): 357 s on 16 vCPUs (AMD EPYC)."]}